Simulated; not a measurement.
{"material": "amorphous Ge₇₀Zr₃₀ oxide", "nominal_atomic_percent": {"Ge": 23.33, "O": 66.67, "Zr": 10.0}, "how_its_cells_were_made": "The learned potential PET-MAD-S 1.6 cooled 6 melts of about 100 atoms (starting temperature 3500 to 3700 K) at 78 to 81 K/ps, with its pressure corrected to DFT's, to 45% of their starting temperature, and then to 300 K in a few ps. VASP, in r²SCAN+rVV10 without spin, then relaxed each glass's atoms and volume at 0 K. Springs kept the hot anions from pairing. So fast a quench leaves more disorder than a real glass has, and the composition may really crystallise or unmix.", "cell": "Number 6 of 6. One cell's values scatter about the glass's.", "atoms_in_the_cell": {"Ge": 24, "O": 68, "Zr": 10}, "structure": {"method": "A learned potential's quench, last relaxed in r²SCAN+rVV10 by our DFT code.", "cubic_cell_side_angstrom": 11.009, "positions_angstrom": {"Ge": [[0.71, 4.75, 7.29], [9.59, 4.39, 5.03], [9.66, 6.36, 2.5], [7.01, 8.12, 2.8], [8.67, 0.35, 0.73], [10.36, 9.52, 5.55], [5.99, 4.26, 10.35], [2.3, 2.34, 5.7], [1.91, 10.71, 7.35], [4.69, 3.02, 1.84], [6.56, 7.14, 9.67], [5.19, 6.38, 6.96], [6.25, 0.16, 2.51], [5.34, 1.11, 5.24], [10.69, 0.37, 9.56], [6.94, 5.46, 4.66], [2.73, 0.39, 10.42], [4.58, 9.37, 6.6], [2.69, 6.19, 9.06], [2.75, 4.77, 3.45], [8.86, 9.71, 7.97], [9.42, 1.82, 7.31], [6.55, 2.55, 8.01], [0.53, 10.08, 1.13]], "O": [[0.51, 8.59, 0.21], [6.54, 1.15, 3.98], [2.86, 9.68, 4.1], [8.94, 1.43, 2.06], [5.97, 4.07, 8.62], [5.67, 9.87, 7.86], [7.27, 9.8, 3.11], [9.67, 10.79, 4.59], [0.22, 8.22, 4.89], [9.59, 9.88, 1.01], [5.85, 2.21, 6.47], [0.84, 1.76, 2.35], [5.7, 8.52, 10.38], [1.97, 3.59, 4.44], [4.4, 4.32, 2.99], [8.96, 0.8, 10.09], [2.49, 2.07, 10.35], [5.69, 5.95, 10.6], [6.13, 1.42, 9.24], [8.27, 2.9, 8.04], [1.82, 3.4, 7.07], [2.67, 6.34, 4.15], [6.92, 7.19, 4.27], [4.64, 3.61, 0.19], [6.95, 10.92, 0.75], [2.89, 7.52, 10.23], [3.28, 2.02, 1.91], [6.24, 2.18, 1.81], [7.88, 9.18, 9.33], [10.26, 9.66, 9.13], [1.87, 4.76, 1.86], [9.59, 3.35, 3.56], [8.01, 4.57, 5.78], [1.6, 10.79, 9.14], [5.52, 5.24, 5.69], [9.14, 8.72, 6.59], [5.54, 7.92, 1.92], [9.95, 2.45, 5.78], [3.78, 1.7, 4.61], [0.27, 6.98, 2.36], [4.08, 5.75, 8.14], [8.51, 7.6, 1.82], [2.06, 5.09, 10.31], [2.86, 1.09, 6.94], [4.62, 10.61, 2.19], [10.99, 5.09, 5.75], [5.14, 10.4, 5.34], [10.62, 6.44, 10.66], [2.38, 10.46, 0.93], [6.53, 6.99, 7.93], [9.24, 5.95, 4.1], [2.69, 7.85, 1.78], [10.68, 3.36, 0.05], [6.99, 4.53, 3.17], [4.24, 10.54, 10.32], [0.3, 10.4, 6.78], [0.73, 10.15, 2.84], [1.45, 6.27, 7.81], [8.47, 0.3, 7.36], [10.84, 1.57, 8.31], [7.63, 3.82, 10.94], [10.42, 4.49, 8.44], [8.24, 6.69, 10.05], [2.93, 9.33, 7.21], [4.65, 7.75, 6.03], [9.26, 5.03, 1.43], [1.28, 1.12, 4.79], [0.31, 0.59, 0.17]], "Zr": [[1.51, 6.6, 0.62], [2.57, 0.41, 3.14], [1.44, 2.96, 0.83], [4.18, 8.85, 0.84], [1.8, 8.08, 3.71], [8.07, 3.41, 2.03], [9.55, 4.72, 10.2], [10.46, 1.44, 3.84], [6.17, 10.5, 9.61], [9.52, 8.18, 10.71]]}}, "density": {"method": "The volume that VASP's r²SCAN+rVV10 gave after the learned potential's quench.", "known_error": "It was 4% from the measured density (root mean square) in 45 oxide glasses and dense films.", "g_per_cm3": 4.66}, "thermal_conductivity": {"method": "Calculated by the harmonic theory of Allen and Feldman, in r²SCAN+rVV10 without spin, by our plane-wave PAW DFT code. That relaxed the cell's atoms again at its volume, to 0.003 eV/Å, and found its force constants by perturbation theory, at 500 eV and Γ. They were interpolated to 4×4×4 wavevectors, with the long-ranged forces of the Born charges. A mode's diffusivity sums its couplings to the others by the heat flux, and we gave that sum's delta function a Gaussian's standard deviation of 1.1 meV, which is four spacings of the lower half of the modes. The modes have Bose–Einstein statistics, and the structure is frozen at every temperature. Anharmonicity, the long free paths of sound waves, any electrons' heat and a film's interfaces are left out.", "known_error": "It usually reads low, and it failed its check on films. For about 55 bulk oxide glasses at room temperature, it gave a median 0.8 of the measured value, and 0.65 to 1.1 for eight in ten. About a quarter of those were measured as diffusivities, which we multiplied by our own heat capacities. For 19 oxide and nitride films the median was 0.8 too, but that range was 0.5 to 1.6, and it predicted the changes between one laboratory's films no better than assuming none. In–Zn and In–Ga–Zn oxides read 0.45 to 0.75, and no oxide of Hf or Zr could be checked. Other temperatures are nearly unchecked, and the cold values can be much lower still, as Si₃N₄'s was at 100 K.", "at_300_k_w_per_m_k": 0.733, "along_x_y_and_z_at_300_k_w_per_m_k": [0.715, 0.72, 0.764], "by_temperature_w_per_m_k": {"100 K": 0.408, "150 K": 0.542, "200 K": 0.629, "250 K": 0.69, "300 K": 0.733, "400 K": 0.789, "500 K": 0.821, "600 K": 0.841}}, "dielectric_response": {"method": "Perturbation theory in r²SCAN+rVV10 by our DFT code, on a shifted 2×2×2 mesh, with the ions' part from the harmonic modes at Γ. One soft mode can dominate that part in a cell.", "known_error": "These weren't themselves checked against measurements. In 356 oxide cells both constants were a median 2% above those of a method in VASP, whose static constant erred by about 25% against measured oxides. That one was 1.6 to 1.8 times too high for five of nine films with much La or Zr, and only 0.4 to 0.6 of the four highest measured constants, those of Nb₂O₅, SrTa₂O₆, LaLuO₃ and a bismuth borate.", "electronic_dielectric_constant": 3.49, "static_dielectric_constant": 12.4, "mean_born_charges_e": {"Ge": 3.56, "O": -1.97, "Zr": 4.86}}, "run_times": ["r²SCAN+rVV10 relaxation, perturbation theory with a field and Allen–Feldman sums in our DFT code (102 atoms): 601 s on 16 vCPUs (AMD EPYC)."]}